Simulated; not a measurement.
{"formula": "TaRh2", "space_group": "Pnma", "property": "lattice thermal conductivity", "of": {"temperature_K": 600}, "method": {"name": "the phonons' Boltzmann equation with three-phonon, four-phonon and isotope scattering but none by electrons, and wave-like tunnelling between branches, on forces from r²SCAN", "program": "The DFT code, phono3py 4.13 and FourPhonon 1.3, with our own scripts for the force constants", "known_error": "In our test on six metals, against the lattice's part in published calculations that have the electrons' scattering, three came within 15% and three were about 2 to 4 times too high, and four carbides and nitrides that we checked for their high values were 4 to 9 times too high."}, "notes": ["Its metals are perfectly ordered here, and a real alloy of them may not be. The conductivity is the ordered model's. Scattering by disorder is left out, so the disordered alloy's may be several times lower, above all where it mixes unlike masses.", "The conductivity is a mean over directions, for the perfect lattice as it is at 0 K, whether or not that survives to this temperature.", "The force constants were fitted to the forces in 118 randomly displaced supercells, without the long-range forces of Born charges, which need a gap.", "In r²SCAN the crystal has no gap, or one of under 0.1 eV. Heat that electrons carry, which is most of a good metal's, is left out, and so is their scattering of phonons. In our test, InAs, InSb and black phosphorus, whose calculated gaps are under 0.1 eV, came within 13% of their measured conductivities. Cu, TiC and θ-TaN came within 15% of the lattice's part in published calculations that have that scattering, but W was 4 times as high. Al was about 2 to 3.5 times as high as published even without it. TiN, HfN, TaC and NbC, which were checked for their high values, were 4 to 9 times as high as published lattice parts.", "The strongest bonds set the cubic forces' share, which says little of a loosely held atom.", "The carriers' medians are weighted by the heat that each mode carries, and that of the free path needn't be the product of the other two. These medians follow whichever modes still carry the heat, so more scattering can raise them.", "Branches are counted from the lowest at each wavevector.", "The phonons' mesh has 693 wavevectors, and a listed mode's share of the heat is that of all its equivalent wavevectors together. The modes nearest Γ also stand for the longer waves that the mesh misses, so their shares, and those of the lowest frequencies, depend on the mesh.", "Tunnelling between branches is in the conductivity, and is left out of the shares of the heat and of the medians.", "The grains' walls are taken to scatter every phonon. The values by axis within one grain have the bulk crystal's tunnelling.", "An element's sites are numbered in the order in which the structure lists them.", "The heat capacity and the diffusivity too are the vibrations' alone.", "The supercells' electrons are smeared by 0.2 eV, which weakens any anomaly that comes from the Fermi surface.", "Wavevectors q are in the reciprocal axes of the conventional cell.", "The values leave out spin–orbit coupling."], "caution": "The crystal's structure or ground state is in some doubt; see the notes after the results.", "structure": {"cell": {"a": 5.38, "b": 4.19, "c": 8.043}, "sites": [["Ta", "4c", 0.1756, 0.25, 0.1078], ["Rh", "4c", 0.0604, 0.25, 0.7822], ["Rh", "4c", 0.1588, 0.25, 0.4344]], "relaxed_in": "r²SCAN", "starting_structure": "a calculated one from the Materials Project"}, "values": {"conductivity_W_per_m_K": 2.0, "conductivity_by_axis_W_per_m_K": {"a": 2.5, "b": 1.6, "c": 2.0}, "isotopically_pure_conductivity_W_per_m_K": 2.0, "conductivity_in_100_nm_grains_W_per_m_K": 1.8, "conductivity_by_axis_within_one_100_nm_grain_W_per_m_K": {"a": 2.3, "b": 1.4, "c": 1.7}, "frequency_below_which_heat_is_carried_in_100_nm_grains_cm-1": {"50%": 77, "90%": 166}, "percent_of_heat_by_the_lowest_three_branches_in_100_nm_grains": 46, "lattice_thermal_diffusivity_mm2_per_s": 0.75, "isochoric_heat_capacity_MJ_per_m3_K": 2.71, "heat_carriers": {"median_free_path_nm": 4.4, "median_speed_km_per_s": 1.9, "median_lifetime_ps": 2.3, "percent_of_heat_capacity_that_carries_half_the_heat": 2.7}, "frequency_below_which_heat_is_carried_cm-1": {"50%": 69, "90%": 164}, "percent_of_heat_by_frequency_cm-1": {"0 to 40": 24, "40 to 60": 20, "60 to 80": 12, "80 to 100": 9, "100 to 120": 7, "120 to 140": 7, "140 to 160": 9, "160 to 180": 6, "180 to 200": 3, "over 200": 2}, "percent_of_heat_by_branch": {"1": 13, "2": 17, "3": 20, "4": 5, "5": 7, "6": 2, "7 to 36": 35}, "modes_that_carry_the_most_heat": [{"branch": 3, "at": "q = (1/9, 0, 0)", "equivalent_wavevectors": 2, "frequency_cm-1": 36, "speed_km_per_s": 5.1, "lifetime_ps": 14, "percent_of_heat": 2.8}, {"branch": 3, "at": "q = (0, 0, 1/7)", "equivalent_wavevectors": 2, "frequency_cm-1": 31, "speed_km_per_s": 5.2, "lifetime_ps": 18, "percent_of_heat": 2.8}, {"branch": 3, "at": "q = (1/9, 0, 1/7)", "equivalent_wavevectors": 4, "frequency_cm-1": 43, "speed_km_per_s": 4.7, "lifetime_ps": 10, "percent_of_heat": 2.8}, {"branch": 3, "at": "q = (1/9, 1/11, 1/7)", "equivalent_wavevectors": 8, "frequency_cm-1": 56, "speed_km_per_s": 4.3, "lifetime_ps": 5.7, "percent_of_heat": 2.4}, {"branch": 3, "at": "q = (1/9, 1/11, 0)", "equivalent_wavevectors": 4, "frequency_cm-1": 50, "speed_km_per_s": 4.8, "lifetime_ps": 7.3, "percent_of_heat": 2.1}, {"branch": 3, "at": "q = (0, 1/11, 1/7)", "equivalent_wavevectors": 4, "frequency_cm-1": 45, "speed_km_per_s": 4.7, "lifetime_ps": 6.8, "percent_of_heat": 1.9}, {"branch": 5, "at": "q = (1/9, 1/11, 2/7)", "equivalent_wavevectors": 8, "frequency_cm-1": 75, "speed_km_per_s": 4.2, "lifetime_ps": 3.9, "percent_of_heat": 1.3}, {"branch": 2, "at": "q = (1/9, 1/11, 1/7)", "equivalent_wavevectors": 8, "frequency_cm-1": 31, "speed_km_per_s": 2.7, "lifetime_ps": 7.8, "percent_of_heat": 1.2}], "heat_capacity_weighted_anharmonic_linewidth_percent_of_frequency": 2.7, "cubic_forces_at_classical_thermal_displacements_percent_of_harmonic": 21, "four_phonon_percent_of_heat_carrying_phonons_scattering": 11, "tunnelling_percent_of_conductivity": 15}, "ground_state": {"method": "r²SCAN", "program": "dft", "energy_above_hull_meV_per_atom": 12, "magnetic_order": "none"}, "notes_on_the_results": {"notes": ["The conductivity would be 11% higher without four-phonon scattering, and 2% lower in the relaxation-time approximation.", "Our own correction for the longest sound waves, which phono3py's mesh samples poorly, gives 8% of the conductivity.", "Tunnelling isn't calculated again for the mean values without four-phonon scattering, with one isotope of each element and in grains, but is held at 0.30 W/(m K).", "By the fitted force constants, the lowest optical mode at Γ is 69 cm⁻¹, moving the atoms mostly along b, with 58% of its kinetic energy on Rh (38% on Rh2 and 20% on Rh1) and 42% on Ta; and the lowest mode of the waves that double the cell, at q = (0, 0, 1/2), is 38 cm⁻¹, moving the atoms mostly along a, with 56% of its kinetic energy on Rh (28% on Rh2 and 28% on Rh1) and 44% on Ta. Under 40 cm⁻¹ the fit can be off by tens of cm⁻¹, and can hide a weak instability.", "A separate calculation of its harmonic spectrum, by frozen waves, found no imaginary mode at its own wavevectors.", "The remaining notes are on the crystal's structure and ground state.", "The crystal lies 12 meV per atom above another structure of this formula, one from our own calculations in space group I4_1/amd."]}, "run_times": {"this_property": ["Drawing of randomly displaced supercells: 2 s on 4 vCPUs (Intel Xeon).", "r²SCAN single point, 122 runs: from 22 s (36 atoms, 30 k-points) to 2.5 min (60 atoms, 4×4×4 k-mesh) on 16 vCPUs, summing to 1.7 h.", "phono3py and FourPhonon, phonon Boltzmann transport with three-phonon scattering and randomly sampled four-phonon processes, after a fit of force constants to given forces (12 atoms, 693 three-phonon q-points): 3.5 min on 16 vCPUs (AMD EPYC).", "Together these used 28 vCPU-hours."]}}